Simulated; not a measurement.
{"film": "amorphous Ga–Sn–Zn oxide (Ga:Sn:Zn = 1:2:4)", "defect": "an oxygen vacancy", "series": "Oxygen vacancies in amorphous Ga–Sn–Zn oxide (Ga:Sn:Zn = 1:2:4), from site to site", "method": "Plane-wave PAW DFT in our DFT code, at the one k-point (¼, ¼, ¼) and at the film's own fixed lattice. r²SCAN found the structures, with the middle of a smooth cutoff at 330 eV in the searches and then at 540 eV. HSE06, DD-PBE0 and HISS are single points at those structures, at 510 eV. DD-PBE0 has 1/ε∞ = 0.275 of exact exchange, by the film's calculated ε∞, and HISS is a double range-separated hybrid. An even number of electrons was relaxed without spin, and then tested for a lower magnetic state in r²SCAN, but in the hybrids only at saddles with a narrow gap. \"HSE06, relaxed\" is no single point, but has each structure converged again in HSE06. At each charge DFT relaxed starting structures about the site, and for a full shell that stayed there a learned potential proposed more. The lowest form at the site was taken, which needn't be the lowest in the cell. Where hops were searched, it then settled, step by step, into any lower minimum that it reaches with its electrons kept, either over less than 0.2 eV or, if that minimum is no hop away, by a way no higher than its lowest hop. Values are for the settled form unless they say otherwise. A vacancy lies at that O site of the perfect film which is left over when all O are matched to those by the least movement, so it can move while trapped electrons stay on some of the same metals. An ionised one often settles at another site, and its main level then includes that move. Annealing, which wasn't done, would let an ionised one find lower sites and the glass close up further about it, and so raise its levels. Where no other start held two electrons, some moved metals or an O by 1 to 3 Å to make room for them, and how fast such a form arises is unknown. A formation energy has the Fermi level at the conduction edge, counts O from ½O₂ and H from ½H₂ at rest, and has Kumagai and Oba's correction for a charge's images. A level (q/q′) is the Fermi level at which those charges tie. Levels are counted from the same method's conduction edge in the perfect cell, with its atoms at rest, so a negative one is in the gap and a positive one in the band. That edge is at Γ, from a 2×2×2 mesh. Electrons that spread over more than a quarter of the atoms are the band's, and give no value. Atoms' shares and charges, lengths and harmonic wavenumbers are r²SCAN's. A free energy adds the ideal gas and three modes for each atom that comes or goes, and no other change in the film's vibrations or edges. To see whether the glass itself had relaxed, each full shell's form was undone, with any missing O put back in the best of up to 25 holes. A form one hop away wasn't, and may include such a gain. It's the end of one of the lowest few hops, and others may end lower. A metal counts as bonded to O and to H within 2.35 and 2.2 Å for Ga, 2.6 and 2.35 Å for Sn and 2.5 and 2.25 Å for Zn. A bond to O is broken or made if it passes that by 0.15 Å on both sides. Coordinates are in Å from the O, the vacant site, the H or the middle of two H.", "film's_making": "The film is modelled by 6 cubic and periodic cells of 165 atoms, with no surface and no hydrogen of their own. They're fully oxidised (Ga at +3, Sn at +4, Zn at +2), so no cation dopes them, and they have no carriers. A learned potential cooled each from a melt, at 30 K/ps from 1,900 to 700 K, at no pressure. Its cations began mixed at random, and cells so small can't show whether they would separate. r²SCAN relaxed the cells to zero pressure, though a cube keeps a shear stress, mostly of 1 to 2 GPa, and aged them: it put a vacancy (neutral, and +2) or a proton at each O, or a hydride beside each metal atom, relaxed, undid that and relaxed again, and kept forms that were over 0.04 eV lower with no O–O or metal–metal bond. A wider search can still find lower ones. A sputtered or ALD film isn't made so, and its structure may differ.", "known_errors": "A random sample of defects was repeated, across some tens of amorphous oxides of In or Sn with various other cations. At the same structures, 34 r²SCAN levels differed in VASP by 0.03 eV, and 70 formation energies by 0.05 (root mean squares; 2 and 4% of the gap). From each method's conduction edge, 136 levels lay on average 0.53 eV higher in r²SCAN than in the RPA with G₀W₀'s edge, and 0.38 higher in HSE06 (20 and 14% of G₀W₀'s gap). DD-PBE0's and HISS's differed from the RPA's by 2 and 4% of it (root mean squares), though their gaps are 19 and 23% wider. None of those was a one-electron level, or that of a hydroxyl's own search. The following tests are of the same methods in amorphous In–Ga–Zn oxides, and not in this film. At 34 sites r²SCAN's search was repeated with twice the effort and another seed. Of their 60 forms, 49 kept their energy within 0.05 eV. Seven came out lower, by up to 0.4 eV (about 30% of r²SCAN's gap), and four higher, by up to 0.75. Forms in five compositions were relaxed again in cells eight times as large, in r²SCAN at the lower cutoff and with no new search. Some bare vacancies then gave their electrons to the band, and fell by 0.4 to 1.5 eV (30% of r²SCAN's gap or more), so the small cell can hold forms that a film wouldn't. They were all three neutral ones whose filled level lay within 0.3 eV of the conduction edge, three of 13 from there to 0.7, and seven of nine at +1 within 0.6, but none of 13 deeper forms. With electrons kept at the defect, 39 levels moved by 0.05 eV (root mean square; 4% of that gap), and 81 formation energies by 0.06, but 20 others, in which more than five atoms move over 0.5 Å, by 0.18 (15%). Where the ionised vacancy barely stays at its site, how far it settles depends on the search. ", "lab_check": "Nothing that this method gives for defects in this film has been checked against measurements. Against six measured amorphous oxides with Sn or Mg, HSE06's gaps were on average 31% too narrow, and HISS's and DD-PBE0's 12 and 15% off (root mean squares). What follows is of the same method in oxides of In, Ga and Zn alone. We found no measured thermodynamic level or formation energy of this defect in an amorphous film, so those and their trends with composition are unchecked. In crystalline ZnO, each method makes the vacancy deep, with no stable +1 charge, as is observed. Its filled level's depth there was 32% (1.0 eV) less than its absorption peak's energy in HSE06, which misses our bar of 0.8 eV, and 9 to 11% less in DD-PBE0 and HISS. With no bar set, 53 neutral vacancies' filled levels in amorphous InGaZnO₄ were compared with the mean optical depths of states in two sorts of transistor, which were put down to vacancies only by comparison with DFT. On average HSE06's were 17 and 31% too shallow, DD-PBE0's 36 and 13% too deep, and HISS's within 15%. HSE06's gap of amorphous InGaZnO₄ is 21% under measured ones, and DD-PBE0's and HISS's are 8 to 9% over.", "cell": {"atoms": "Ga10 Sn20 Zn40 O95", "side_Å": 12.71, "film's_density_g/cm³": 5.86}, "site": "cell 3, site 83 (Sn2Zn2), an O that was chosen at random, apart from its cell's others", "that_O_in_the_perfect_film": {"its_metals_(and_how_many_O_each_has)": "Sn at 2.05 Å (6 O), Zn at 2.08 Å (4 O), Zn at 2.08 Å (5 O), Sn at 2.20 Å (6 O)", "Bader_charge_e": -1.31, "electron's_potential_energy_over_the_mean_at_O_eV": -0.18, "atoms_within_3.5_Å_xyz": "O 0.00 0.00 0.00; Sn -1.31 -1.26 0.96; Zn 1.48 0.61 1.32; Zn -1.25 1.65 0.25; Sn 1.44 -0.36 -1.62; O 2.55 0.96 -0.28; O -2.58 0.37 1.04; O 0.25 1.85 2.12; O 1.99 -2.03 -0.74; O -2.16 -1.88 -0.82; O -0.01 -1.10 -2.82; O 1.09 1.43 -2.48; O -0.79 -0.77 3.00; O -0.18 -2.93 1.30; O 2.17 -1.03 2.14; O -1.65 2.21 -1.69"}, "cell's_gap_eV": {"r²SCAN": 1.36, "HSE06": 2.47, "DD-PBE0": 3.41, "HISS": 3.39, "HSE06, relaxed": 2.52}, "calculated_static_permittivity_in_the_correction": 13.1, "charges": [{"charge": "+2", "starting_structures": "28, of which 1 went to another place or bonding", "has_settled_at_another_O_site": {"its_metals_(and_how_many_O_each_has)": "Ga at 1.85 Å (5 O), Zn at 1.93 Å (4 O), Sn at 2.14 Å (6 O), Zn at 2.20 Å (5 O)", "Bader_charge_e": -1.3, "electron's_potential_energy_over_the_mean_at_O_eV": 0.4}, "from_the_chosen_site_Å": 4.9, "film's_change": {"furthest_move": "O by 2.91 Å", "move_over_0.5_Å": "4 O and 4 Zn", "bonds_broken": "1 Ga–O, 2 Sn–O and 6 Zn–O", "bonds_made": "2 Sn–O and 6 Zn–O"}, "atoms_within_3.5_Å_xyz": "O 1.46 0.83 0.84; Ga 0.21 2.00 0.13; O -0.88 -1.42 -1.41; Zn -1.60 -1.44 0.48; O -0.86 1.74 -1.38; Sn 1.12 -1.18 -1.76; O -0.33 -1.61 1.92; O 1.43 -2.09 0.00; Zn 1.82 -0.78 1.88; Zn -1.43 0.18 -2.55; O 2.46 0.33 -1.75; O -0.78 2.82 1.45; O -3.14 0.97 0.52; O 1.61 2.82 -0.89; O 0.36 0.04 -3.37", "formation_energy_eV": {"r²SCAN": 1.72, "HSE06": 1.88, "DD-PBE0": 2.7, "HISS": 2.71, "HSE06, relaxed": 2.03}, "of_which_the_images'_correction_in_r²SCAN_eV": 0.42}, {"charge": "+1", "starting_structures": "8, of which 1 gave electrons to the conduction band", "trapped_electrons": {"of_the_highest_filled_level": "Sn with 5 O has 30% (and gains 0.55 e)"}, "film's_change": {"furthest_move": "Zn by 0.81 Å", "move_over_0.5_Å": "3 Zn and 1 O", "bonds_broken": "2 Zn–O", "bonds_made": "1 Ga–O and 2 Zn–O"}, "trapped_electrons'_Kohn–Sham_level_eV": {"r²SCAN": -0.4, "HSE06": -0.96, "DD-PBE0": -1.81, "HISS": -1.54, "HSE06, relaxed": -0.97}, "formation_energy_eV": {"r²SCAN": 3.98, "HSE06": 4.02, "DD-PBE0": 4.48, "HISS": 4.79, "HSE06, relaxed": 4.08}, "of_which_the_images'_correction_in_r²SCAN_eV": 0.09}, {"charge": "0", "starting_structures": "35, of which 1 gave electrons to the conduction band", "trapped_electrons": {"of_the_highest_filled_level": "Sn with 4 O has 26% (and gains 0.96 e), Zn with 3 O has 10% (and gains 0.18 e)", "closest_of_those_metals": "Sn–Zn at 2.80 Å, against 3.38 in the perfect film"}, "film's_change": {"furthest_move": "Zn by 1.30 Å", "move_over_0.5_Å": "3 Zn", "bonds_broken": "3 Zn–O", "bonds_made": "1 Ga–O and 2 Zn–O"}, "atoms_within_3.5_Å_xyz": "Zn 1.19 0.39 1.19; Sn -1.18 -1.05 0.87; Sn 1.69 -0.36 -1.81; O 2.44 0.90 -0.28; O 0.15 1.74 2.06; O -0.10 -0.77 -2.64; O 1.90 -1.97 -0.73; O -2.66 0.41 1.07; O -1.63 1.72 -1.74; O -2.20 -1.77 -0.86; Zn -2.10 2.08 0.09; O 2.12 -1.09 2.13; O 1.25 1.42 -2.63; O -0.78 -0.87 3.13; Ga -0.54 1.22 -3.07; Ga -1.23 -2.19 -2.36", "trapped_electrons'_Kohn–Sham_level_eV": {"r²SCAN": -0.77, "HSE06": -1.46, "DD-PBE0": -2.31, "HISS": -2.03, "HSE06, relaxed": -1.54}, "formation_energy_eV": {"r²SCAN": 3.85, "DD-PBE0": 3.64, "HISS": 3.96, "HSE06, relaxed": 3.62}, "a_lower_form_one_hop_away": {"hop": "the vacancy moves", "barrier_in_r²SCAN_eV": 0.5, "formation_energy_eV": {"r²SCAN": 2.43, "HSE06": 2.16, "DD-PBE0": 2.21, "HISS": 2.41, "HSE06, relaxed": 2.19}}}], "level_(+2/0)_from_the_conduction_edge_eV": {"HSE06": 0.85, "DD-PBE0": 0.47, "HISS": 0.63, "HSE06, relaxed": 0.79}, "that_level_with_the_lower_forms_one_hop_away_eV": {"r²SCAN": 0.35, "HSE06": 0.14, "HISS": -0.15, "HSE06, relaxed": 0.08}, "stable_charge_at_the_conduction_edge,_before_any_hop": {"r²SCAN": "+2", "HSE06": "+2", "DD-PBE0": "+2", "HISS": "+2", "HSE06, relaxed": "+2"}, "those_methods_agree_on_it": true, "levels_with_every_charge_at_the_chosen_site_eV": {"(+2/0)": {"r²SCAN": 0.13, "HSE06": -0.06, "DD-PBE0": -0.44, "HISS": -0.3, "HSE06, relaxed": -0.11}, "(+2/+1)": {"DD-PBE0": -0.04}, "(+1/0)": {"r²SCAN": -0.13, "HSE06": -0.43, "DD-PBE0": -0.85, "HISS": -0.83, "HSE06, relaxed": -0.46}}, "correlation_energy_U_there,_the_second_electron's_level_less_the_first's_eV": {"DD-PBE0": -0.8}, "notes": ["At charge +1, in r²SCAN, the highest filled level lies over the conduction edge or within 0.6 eV of it, so in a larger cell the band may take its electrons.", "At charge +1, the program warns of unconfirmed_state in r²SCAN.", "In DD-PBE0 and HISS, the other charge is the stable one after that hop.", "HSE06's relaxation of the perfect film moved an atom by 0.6 Å, so its formation energies may include a change of the film's own."], "note_on_the_runs": "A run of rough relaxations has up to four, with the time of all and the steps of the longest.", "run_times": ["rough r²SCAN relaxations of a search, in our DFT code, 49 runs (164 to 165 atoms): 49 to 2,363 s each on 4 vCPUs (AMD EPYC, AMD EPYC 9755, Intel Xeon).", "relaxations with a learned potential, and not DFT, 2 runs (164 atoms): 5 to 8 s each on one shared H100.", "r²SCAN relaxation and single point, in our DFT code, 6 runs (164 to 165 atoms): 263 to 744 s each on 8 vCPUs (AMD EPYC, AMD EPYC 9755, Intel Xeon).", "single points in HSE06, DD-PBE0, HISS, with the search for lower states, in our DFT code, 5 runs (164 to 165 atoms): 38 to 135 s each on one H100.", "HSE06 relaxation and single point, in our DFT code, 5 runs (164 to 165 atoms): 22 to 58 s each on one H100.", "the molecule O₂ in each method, in our DFT code (2 atoms): 256 s on 8 vCPUs (AMD EPYC).", "r²SCAN force constants by finite differences, in our DFT code (165 atoms): 220 s on 8 vCPUs (AMD EPYC).", "single points in r²SCAN, HSE06, DD-PBE0, HISS, with the search for lower states, in our DFT code (165 atoms): 139 s on one H100.", "single points in HSE06, with the search for lower states, in our DFT code (165 atoms): 37 s on one H100."]}